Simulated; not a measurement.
{"formula": "SnO", "space_group": "P4/nmm", "property": "dilute substitutional solute", "of": {"solute": "F", "on_the_site_of": "O"}, "method": {"name": "r²SCAN+rVV10 supercell, relaxed in a fixed cell and corrected for its strain", "program": "dft", "known_error": "In pure non-magnetic metals, plain r²SCAN missed 22 measured heats of solution by 0.13 eV on average and up to 0.5, 32 changes of volume by 0.6 Å³ and up to 3.8, with transition metals' the worst, and 18 bindings with a vacancy by 0.07 eV and up to 0.2, and all three heats at saturation were 0.3 to 0.7 eV too high; no compound was checked."}, "notes": ["One atom of F took the place of one of O in a supercell of 64 atoms that repeats every 10.7 Å, and the atoms were relaxed in the fixed cell.", "No site between the atoms was calculated. Each relaxation kept its starting symmetry, so a lower form with less would have been missed. Zero-point motion and the entropy of vibrations are left out.", "The values leave out spin–orbit coupling."], "caution": "Some of these results are doubtful; see the notes after them.", "values": {"replaces": "O", "heat_of_solution_from_its_element_eV": -2.92, "chemical_potential_of_the_replaced_atom_for_that_heat_from_its_element_eV": -2.93, "heat_of_solution_at_saturation_eV": 0.74, "change_of_volume_Å3_per_solute_atom": -3.5, "strongest_binding_with_a_neighbouring_vacancy_eV": 1.19, "that_vacancy_is_of": "Sn"}, "structure": {"origin_choice": 2, "cell": {"a": 3.794, "c": 4.767}, "sites": [["Sn", "2c", 0.25, 0.25, 0.2403], ["O", "2a", 0.75, 0.25, 0]], "relaxed_in": "r²SCAN+rVV10", "starting_structure": "a measured one from the Crystallography Open Database"}, "ground_state": {"method": "r²SCAN+rVV10", "program": "dft", "energy_above_hull_meV_per_atom": 39, "magnetic_order": "none"}, "notes_on_the_results": {"notes": ["Its heat of solution on O is −2.92 eV, counted from F₂ molecules, so dissolving it gives off heat. That is for the growth of the host that favours the solute most, with a chemical potential, counted from the element at 0 K, of −2.93 eV for O, in equilibrium with elemental Sn. At saturation the heat on O is 0.74 eV, with chemical potentials, counted from the elements at 0 K, of −3.66 eV for F and −2.93 eV for O, in equilibrium with elemental Sn and solid SnF₂ from the Materials Project. The higher that is, the less dissolves there. The other elements' sites weren't calculated, and may be cheaper. The host lies 39 meV per atom above its competing phases, which set the chemical potentials. Its own atoms' are on average that much higher, and one element's may be several times that, which would shift the heats.", "Relaxing moves the nearest atoms: 4 Sn by 0.15 Å outwards on average. By the cell's stress and the host's bulk modulus, each atom of F would shrink the crystal by 3.5 Å³, or 21% of a mean atom's volume. No moment was put on the solute.", "Its binding energy with a vacancy of Sn at 2.22 Å is 1.19 eV, so they attract. There the F, which is on O, moves 0.08 Å towards the empty site. With other neighbours it is −0.09 eV for O at 2.68 Å. Each is counted from the solute and the vacancy in cells of their own, with every cell corrected for its strain. A lone vacancy takes 1.37 eV on O and 1.63 eV on Sn, in the growth for which the heat of solution is given.", "Only the neutral solute was calculated. The host's bands only touch or overlap slightly, so the real crystal may have a gap, and a charged solute may then cost less.", "The remaining notes are on the crystal's structure and ground state.", "Only estimates put some other structures of this formula higher, so one may still be lower. They rest partly on a stored DFT result in the DFT code's r²SCAN+rVV10, and partly on structures that a learned potential relaxed, and DFT didn't.", "The ground state's bands, in r²SCAN+rVV10, touch or overlap only slightly, and that functional can close a real gap."]}, "run_times": {"this_property": ["Choice of a supercell: 3 s on 16 vCPUs (AMD EPYC).", "r²SCAN+rVV10 single point, 3 runs (4 atoms, 576 k-points): 5 s each on 4 vCPUs, summing to 15 s.", "r²SCAN+rVV10 single point, 10 runs: from 34 s (63 atoms, 16 k-points, spin-polarised) to 74 s (63 atoms, 36 k-points) on 16 vCPUs (AMD EPYC), summing to 8.2 min.", "r²SCAN+rVV10 relaxation in a fixed cell, 10 runs (16 k-points): from 28 s (64 atoms, 4 steps) to 68 s (63 atoms, 8 steps) on 16 vCPUs (AMD EPYC), summing to 7.1 min.", "Together these used 4.1 vCPU-hours.", "Its runs, timed or not, include those on the perfect crystal, but not any shared ones behind its elements' energies and its competing phases."]}}